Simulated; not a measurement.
{"material": "Mo₃Ge on H-terminated diamond(001)", "family": "contacts to diamond", "design": {"semiconductor": "diamond", "face": "(001)", "contact": "Mo3Ge", "termination": "H"}, "name": "Mo₃Ge on H-terminated diamond(001)", "semiconductor": "diamond", "semiconductor_face": "(001)", "contact": "Mo3Ge", "contact_structure": "A15", "contact_space_group": "Pm-3n", "spin": "none, so any magnetic order is left out", "terminating_element": "H", "segregated_element": null, "method": "Periodic cells of alternating semiconductor and contact, each with two interfaces and its own orientation of the contact, which takes the strain. The learned potential PET-MAD chose each cell's endings and arrangement. Our DFT code then relaxed all but the semiconductor's middle in r²SCAN (PAW, 480 eV). A barrier joins r²SCAN's Fermi level to the bulk's HSE06 band edges through the electrostatic potential in that middle, with spin–orbit coupling in the valence edge. It and the interface energy are means of the cell's two interfaces. The interface energy is against the bulk semiconductor and the strained contact, whose strain energy is the learned potential's, at the chemical potentials given, which are in the middle of any range that is left free, and against the pure element for any added atoms. That with no reservoir has each cell at the potentials that favour it least, of those that the two crystals allow. A relaxation has settled once its forces are under 0.12 eV/Å and the next step promises under 0.03 eV, or once they are under 0.35 eV/Å and two steps have gained under 0.03 eV.", "check_against_measurements": {"summary": "This method failed its comparison with measurements on such contacts. Against published hole barriers of 38 contacts on bare or terminated diamond, it was 0.62 eV off (root mean square), and 0.31 eV too high on average. The difference between two contacts or terminations was 0.66 eV off, which ties with the 0.67 eV of predicting none. Compounds and interface energies are unchecked. That comparison came before terminated faces were made to keep their order, and a rerun of most of those cases was no better. The calculated gap is 5.30 eV, against a measured 5.47 (as quoted by Baumann and Nemanich, Journal of Applied Physics 83, 2072, 1998). So these values are this method's, and aren't known to be a real contact's.", "properties": {}}, "notes": ["with one cell, the barrier is that of the arrangement found, and another search could give a different one", "every interface is clean and at 0 K; the search lets the outer 3 to 4 Å of each crystal mix, which for a reactive metal can take up most or all of the contact, as that may be only 11 Å thick", "the search is short and can miss the lowest arrangement, and the barriers have no image lowering or band bending", "the k-mesh is shifted to leave out the zone's centre, so states at a band's very edge aren't sampled; a negative barrier means that the Fermi level lies in the band, and its size is rough", "VASP supplied the band edges' small steps from the k-mesh to the true extrema, and the spin–orbit shift", "each face has one terminating atom for each of its outer atoms, and the search favoured arrangements that keep that layer on it under the contact"], "caution": "Some of these results are doubtful; see the notes after them.", "electron_barrier_eV": 4.89, "hole_barrier_eV": 0.41, "hse06_band_gap_eV": 5.3, "interface_energy_J_per_m2": 2.26, "interface_energy_with_no_reservoir_J_per_m2": 2.29, "values_are": "means over the cells", "cells_without_a_result": 0, "barrier_standard_error_eV": 0.14, "barrier_standard_error_is": "from the 0.14 eV by which such a contact's cells usually scatter", "chemical_potentials_against_the_elements_eV": {"C": 0.0, "Mo": -0.11, "Ge": -0.32}, "cells": [{"contact_face": "(100)", "contact_strains_percent": [2.1, 2.1], "area_angstrom2": 25.4, "formula": "C80H8Ge7Mo20", "electron_barrier_eV": 4.89, "hole_barrier_eV": 0.41, "interface_energy_J_per_m2": 2.26, "k_mesh": [6, 6, 1], "largest_force_eV_per_angstrom": 0.231, "relaxation_settled": true, "thickest_mixed_layer_angstrom": 0.0, "contact_atoms": 27, "contact_atoms_over_3.6_angstrom_from_the_semiconductors": 27, "structure_from_the_learned_potential": {"lattice_angstrom": [[5.035, 0.0, 0.0], [0.0, 5.035, 0.0], [-1.262, -2.543, 38.531]], "species": ["Ge", "Mo", "Mo", "Mo", "Mo", "Mo", "Ge", "H", "H", "H", "H", "C", "C", "C", "C", "C", "C", "C", "C", "C", "C", "C", "C", "C", "C", "C", "C", "C", "C", "C", "C", "C", "C", "C", "C", "C", "C", "C", "C", "C", "C", "C", "C", "C", "C", "C", "C", "C", "C", "C", "C", "C", "C", "C", "C", "C", "C", "C", "C", "C", "C", "C", "C", "C", "C", "C", "C", "C", "C", "C", "C", "C", "C", "C", "C", "C", "C", "C", "C", "C", "C", "C", "C", "C", "C", "C", "C", "C", "C", "C", "C", "H", "H", "H", "H", "Ge", "Mo", "Mo", "Mo", "Mo", "Mo", "Ge", "Mo", "Mo", "Mo", "Ge", "Mo", "Mo", "Mo", "Ge", "Mo", "Mo", "Mo", "Ge", "Mo"], "cartesian_positions_angstrom": [[5.031, 3.795, -14.928], [2.514, 0.029, -14.867], [2.512, 2.526, -14.867], [5.032, 1.275, -13.477], [1.274, 3.789, -12.665], [3.753, 3.791, -12.665], [2.513, 1.275, -12.418], [3.8, 3.772, -9.831], [3.801, 1.252, -9.832], [1.244, 3.765, -9.841], [1.231, 1.253, -9.823], [0.804, 1.251, -8.82], [4.224, 1.255, -8.827], [4.234, 3.771, -8.82], [0.811, 3.773, -8.829], [1.164, 2.513, -8.02], [3.871, 2.513, -8.015], [1.168, 5.028, -8.015], [3.872, -0.004, -8.015], [2.52, 5.03, -7.205], [2.516, 2.514, -7.21], [0.0, 2.514, -7.03], [5.038, 5.031, -7.028], [2.519, 3.77, -6.278], [2.517, 1.256, -6.28], [5.037, 3.772, -6.176], [-0.0, 1.256, -6.176], [1.273, 3.774, -5.337], [1.273, 1.256, -5.339], [3.766, 3.776, -5.338], [3.762, 1.255, -5.337], [3.763, 2.516, -4.45], [3.764, -0.003, -4.446], [1.273, 2.513, -4.448], [1.273, 5.033, -4.449], [2.518, 2.518, -3.561], [2.518, 0.0, -3.561], [0.0, 2.518, -3.561], [0.0, 0.0, -3.561], [2.518, 3.777, -2.67], [2.518, 1.259, -2.67], [0.0, 3.777, -2.67], [0.0, 1.259, -2.67], [3.777, 1.259, -1.78], [3.777, 3.777, -1.78], [1.259, 1.259, -1.78], [1.259, 3.777, -1.78], [3.777, 2.518, -0.89], [3.777, 5.036, -0.89], [1.259, 2.518, -0.89], [1.259, 5.036, -0.89], [0.0, 0.0, 0.0], [0.0, 2.518, 0.0], [2.518, 0.0, 0.0], [2.518, 2.518, 0.0], [0.0, 1.259, 0.89], [0.0, 3.777, 0.89], [2.518, 1.259, 0.89], [2.518, 3.777, 0.89], [1.259, 3.777, 1.78], [1.259, 1.259, 1.78], [3.777, 3.777, 1.78], [3.777, 1.259, 1.78], [1.259, 0.0, 2.67], [1.259, 2.518, 2.67], [3.777, 0.0, 2.67], [3.777, 2.518, 2.67], [2.518, 2.518, 3.561], [2.518, 0.0, 3.561], [5.036, 2.518, 3.561], [5.036, 0.0, 3.561], [0.009, 3.777, 4.447], [2.509, 3.777, 4.447], [0.009, 1.259, 4.449], [2.509, 1.259, 4.448], [3.776, 1.26, 5.294], [3.777, 3.777, 5.29], [1.259, 3.776, 5.387], [1.26, 1.258, 5.389], [3.776, -0.002, 6.143], [3.774, 2.52, 6.142], [1.254, 2.519, 6.318], [1.257, 5.034, 6.316], [4.936, 2.522, 7.131], [2.609, 0.0, 7.13], [4.94, -0.004, 7.13], [2.608, 2.518, 7.129], [2.967, 3.776, 7.934], [4.582, 3.777, 7.943], [4.574, 1.258, 7.927], [2.96, 1.26, 7.937], [2.544, 3.775, 8.938], [5.001, 3.775, 8.948], [2.517, 1.257, 8.947], [5.011, 1.254, 8.938], [1.252, 3.773, 11.512], [2.492, 1.256, 11.747], [0.015, 1.251, 11.751], [3.77, 3.772, 12.565], [1.252, -0.013, 13.952], [1.252, 2.526, 13.952], [3.77, 1.255, 14.013], [3.77, 3.771, 15.063], [2.505, 1.254, 16.378], [5.031, 1.253, 16.378], [1.255, 3.774, 16.384], [3.772, 3.772, 17.593], [1.253, 2.514, 18.807], [1.252, -0.006, 18.808], [3.771, 1.255, 18.81], [3.771, 3.771, 20.025], [2.506, 1.252, 21.238], [5.03, 1.252, 21.238], [1.254, 3.771, 21.233], [3.771, 3.77, 22.556]]}, "structure_relaxed_in_r2scan": {"lattice_angstrom": [[5.035, 0.0, 0.0], [0.0, 5.035, 0.0], [-1.262, -2.537, 38.646]], "species": ["Ge", "Mo", "Mo", "Mo", "Mo", "Mo", "Ge", "H", "H", "H", "H", "C", "C", "C", "C", "C", "C", "C", "C", "C", "C", "C", "C", "C", "C", "C", "C", "C", "C", "C", "C", "C", "C", "C", "C", "C", "C", "C", "C", "C", "C", "C", "C", "C", "C", "C", "C", "C", "C", "C", "C", "C", "C", "C", "C", "C", "C", "C", "C", "C", "C", "C", "C", "C", "C", "C", "C", "C", "C", "C", "C", "C", "C", "C", "C", "C", "C", "C", "C", "C", "C", "C", "C", "C", "C", "C", "C", "C", "C", "C", "C", "H", "H", "H", "H", "Ge", "Mo", "Mo", "Mo", "Mo", "Mo", "Ge", "Mo", "Mo", "Mo", "Ge", "Mo", "Mo", "Mo", "Ge", "Mo", "Mo", "Mo", "Ge", "Mo"], "cartesian_positions_angstrom": [[5.034, 3.791, -14.988], [2.516, 0.022, -14.956], [2.516, 2.525, -14.956], [5.034, 1.273, -13.541], [1.291, 3.79, -12.721], [3.741, 3.791, -12.722], [2.516, 1.273, -12.503], [3.791, 3.778, -9.844], [3.802, 1.261, -9.836], [1.238, 3.779, -9.839], [1.231, 1.264, -9.834], [0.808, 1.265, -8.826], [4.225, 1.261, -8.828], [4.224, 3.779, -8.831], [0.807, 3.779, -8.826], [1.167, 2.522, -8.016], [3.866, 2.521, -8.024], [1.166, 5.04, -8.023], [3.868, 0.002, -8.021], [2.516, 5.043, -7.217], [2.52, 2.519, -7.211], [-0.005, 2.518, -7.028], [5.036, 5.034, -7.029], [2.516, 3.784, -6.289], [2.513, 1.262, -6.282], [5.036, 3.776, -6.178], [-0.005, 1.258, -6.177], [1.273, 3.779, -5.339], [1.267, 1.261, -5.339], [3.761, 3.778, -5.343], [3.759, 1.262, -5.337], [3.763, 2.523, -4.449], [3.763, -0.0, -4.45], [1.272, 2.519, -4.449], [1.273, 5.038, -4.45], [2.518, 2.518, -3.561], [2.518, 0.0, -3.561], [0.0, 2.518, -3.561], [0.0, 0.0, -3.561], [2.518, 3.777, -2.67], [2.518, 1.259, -2.67], [0.0, 3.777, -2.67], [0.0, 1.259, -2.67], [3.777, 1.259, -1.78], [3.777, 3.777, -1.78], [1.259, 1.259, -1.78], [1.259, 3.777, -1.78], [3.777, 2.518, -0.89], [3.777, 5.036, -0.89], [1.259, 2.518, -0.89], [1.259, 5.036, -0.89], [0.0, 0.0, 0.0], [0.0, 2.518, 0.0], [2.518, 0.0, 0.0], [2.518, 2.518, 0.0], [0.0, 1.259, 0.89], [0.0, 3.777, 0.89], [2.518, 1.259, 0.89], [2.518, 3.777, 0.89], [1.259, 3.777, 1.78], [1.259, 1.259, 1.78], [3.777, 3.777, 1.78], [3.777, 1.259, 1.78], [1.259, 0.0, 2.67], [1.259, 2.518, 2.67], [3.777, 0.0, 2.67], [3.777, 2.518, 2.67], [2.518, 2.518, 3.561], [2.518, 0.0, 3.561], [5.036, 2.518, 3.561], [5.036, 0.0, 3.561], [0.009, 3.777, 4.452], [2.51, 3.777, 4.452], [0.01, 1.259, 4.451], [2.509, 1.259, 4.452], [3.778, 1.26, 5.292], [3.777, 3.776, 5.295], [1.259, 3.778, 5.393], [1.259, 1.258, 5.394], [3.772, 0.002, 6.141], [3.773, 2.516, 6.143], [1.262, 2.518, 6.32], [1.261, 5.036, 6.322], [4.946, 2.518, 7.127], [2.607, -0.002, 7.137], [4.944, 0.001, 7.127], [2.608, 2.518, 7.137], [2.964, 3.776, 7.947], [4.583, 3.777, 7.933], [4.582, 1.259, 7.935], [2.962, 1.258, 7.945], [2.54, 3.776, 8.954], [5.003, 3.776, 8.941], [2.528, 1.258, 8.958], [5.013, 1.259, 8.949], [1.254, 3.772, 11.579], [2.478, 1.255, 11.794], [0.03, 1.254, 11.794], [3.771, 3.772, 12.614], [1.254, -0.011, 14.029], [1.254, 2.52, 14.028], [3.772, 1.254, 14.06], [3.772, 3.772, 15.102], [2.509, 1.254, 16.452], [5.034, 1.254, 16.452], [1.254, 3.772, 16.432], [3.772, 3.772, 17.645], [1.254, 2.509, 18.859], [1.254, -0.001, 18.859], [3.771, 1.254, 18.859], [3.772, 3.772, 20.072], [2.509, 1.254, 21.266], [5.034, 1.254, 21.266], [1.254, 3.772, 21.286], [3.772, 3.772, 22.615]]}}], "notes_on_the_results": {"notes": ["at hole barriers under 0.59 eV the Fermi level is inside r²SCAN's own valence band, whose holes may hold the barrier up"]}, "run_times": ["structure search with the learned potential PET-MAD (115 atoms): 1,291 s on 16 vCPUs (AMD EPYC).", "r²SCAN relaxation in our DFT code (115 atoms): 343 s on 16 vCPUs (Intel Xeon).", "r²SCAN single point in our DFT code (115 atoms): 208 s on 16 vCPUs (AMD EPYC)."]}